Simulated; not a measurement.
{"formula": "In4Sn", "space_group": "C2/m", "property": "orbital make-up of the electronic states", "method": {"name": "r²SCAN, with Löwdin's projections of the states", "program": "our DFT code", "known_error": "In our tests on 61 crystals, our DFT code and VASP agreed within 0.05 eV on a centre and 1 point on a share nine times in ten, but another choice of orbitals often changes a share by 10 to 60% of itself, and typically moves a centre by 0.1 eV, or by 0.3 for an early metal's d and 0.7 for a metal's p."}, "notes": ["Our DFT code projects the states on free atoms' orbitals, made orthogonal by Löwdin's method, and our own script averages over energy, so counts and shares are approximate.", "A shell's centre is the mean energy of the middle 80% of its filled states, over all its element's atoms, and its marks are the means around their 10% and 90% points. Its count includes its share of the bonds, so a formally empty shell has one too.", "Energies are from the Fermi level, and states are counted down to −17 eV. A shell may have gaps between its marks, so its centre is a mean and needn't be a level. Weight in a distant band can pull a mark far out, and the centre too.", "Densities of states are of both spins, and are converged to about 5%, except beside narrow peaks and in dips. Those at the Fermi level are averaged over about 0.1 eV, so beside a steep edge they take in its tail.", "The rest of the states lies in shells that aren't named, such as most elements' outer s, or in no orbital, as between the atoms.", "These states are calculated without spin–orbit coupling, which would split In 5p and Sn 5p.", "The remaining notes are on the crystal's structure and ground state.", "r²SCAN puts grey tin, the reference for Sn, about 0.1 eV per atom too far below white tin, the metal (against the real difference in Mehl et al., arXiv:2010.07168). So a metal's formation energy can be about 0.1 eV too high for each Sn atom, as our fit to measured intermetallics also finds, with a wide scatter. That changes its energy above the hull only where elemental Sn is a competing phase."], "structure": {"cell": {"a": 5.67, "b": 3.421, "c": 13.698, "beta": 91.51}, "sites": [["In", "4i", 0.2123, 0, 0.6001], ["In", "4i", 0.4452, 0, 0.2011], ["Sn", "2a", 0, 0, 0]], "relaxed_in": "r²SCAN", "starting_structure": "a guess, made by putting other elements into another crystal's structure, and relaxing or resizing it with learned potentials"}, "values": {"filled_shells": {"In 5s": {"electrons_per_atom": 1.3, "centre_eV": -4.48, "lower_mark_eV": -8.3, "upper_mark_eV": -1.0}, "In 5p": {"electrons_per_atom": 1.7, "centre_eV": -3.69, "lower_mark_eV": -8.1, "upper_mark_eV": -0.6}, "Sn 5s": {"electrons_per_atom": 1.6, "centre_eV": -6.5, "lower_mark_eV": -9.9, "upper_mark_eV": -1.9}, "Sn 5p": {"electrons_per_atom": 2.3, "centre_eV": -3.19, "lower_mark_eV": -8.0, "upper_mark_eV": -0.6}}, "states_at_the_fermi_level_per_eV_per_atom": 0.44, "mean_states_per_eV_per_atom_in_ranges_from_the_fermi_level": {"−1.5 to 0 eV": 0.45, "−0.3 to 0 eV": 0.43, "0 to 0.3 eV": 0.46, "0 to 1.5 eV": 0.48}, "shares_at_the_fermi_level_percent": {"In 5p": 52, "In 5s": 23, "Sn 5p": 18, "Sn 5s": 4, "the rest": 3}, "states_at_the_fermi_level_per_eV_per_atom_of_its_element": {"In 5s": 0.12, "In 5p": 0.28, "Sn 5s": 0.093, "Sn 5p": 0.4}}, "ground_state": {"method": "r²SCAN", "program": "our DFT code", "energy_above_hull_meV_per_atom": 62, "magnetic_order": "none"}, "notes_on_the_results": {"notes": ["Within 1.5 eV of the Fermi level the density of states, per eV and atom and averaged over about 0.1 eV, is highest (0.50) at +0.40 eV. Within 1.5 eV of the Fermi level it is lowest (0.42) at −0.20 eV."]}, "run_times": {"this_property": ["Our DFT code, r²SCAN single point with density of states (5 atoms, 432 k-points, 2,420-point k-mesh for the density of states): 17 s on 16 vCPUs (AMD EPYC)."]}}